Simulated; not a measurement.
{"material": "AlN with Zn on 16.7% of the cation sites and Hf on 16.7% of the cation sites, as a (0001) film at -2% biaxial strain", "series": ["AlN with 8 X on cation sites and 8 Hf on cation sites, in a cell of 48 formula units, as a film at -2% strain: the element X changes", "AlN with 8 Zn on cation sites and 8 X on cation sites, in a cell of 48 formula units, as a film at -2% strain: the element X changes", "AlN with n Zn on cation sites and n Hf on cation sites, in a cell of 48 formula units, as a film at -2% strain: the number n changes", "AlN with 8 Zn on cation sites and 8 Hf on cation sites, in a cell of 48 formula units, as a film: the strain changes"], "method": "Plane-wave PAW DFT in our DFT code, with static nuclei, in a neutral periodic cell of 48 formula units, Al32Zn8Hf8N48. Structures were searched with the learned potential PET-MAD, which also proposed the steps, and relaxed on r²SCAN+rVV10's forces at the k-point (¼, ¼, ¼). Values in r²SCAN, PBEsol and LDA are each relaxed again in that functional, on its own lattice, and HSE06's are single points on the r²SCAN+rVV10 structures. Energies, gaps and charges are taken on four k-points that include Γ, after a search for lower electronic states, which also tries spin in the main method, and in the others if the gap is narrow. A gap is between the last filled and the first empty level there, a defect's included. The smooth cutoff is centred at 570 eV, or 510 eV in HSE06. The film is a bulk cell with no surfaces, whose plane is held at this strain from the same composition's stress-free wurtzite phase (positive is tensile). Its height is free. The cations are in one fixed quasi-random arrangement. Coordinations are Hoppe's effective ones, with their weighted bond lengths. The layered structure is the wurtzite's own cell, relaxed with each column's mean buckling held at zero, so it needn't be a minimum. Two cells' levels are lined up by the mean electrostatic potential at their N atoms. There is no vibrational, surface or interface energy.", "known_errors": ["The checks against measurements give mean differences, for r²SCAN+rVV10 unless another method is named. Our marks were set beforehand. A value's is in brackets, and changes between compositions or stresses have to be within 50% of their size, with 80% going the right way.", "The lattice constant a, against AlScN and GaScN films: 0.8% off on 13 values (mark 1%); the changes are 31% off; 9 of 9 go the right way. This met our marks.", "The ratio c/a, against AlScN, AlBN, GaScN and ZnMgO films: 0.9% off on 20 values (mark 1.5%); the changes are 33% off; 12 of 12 go the right way. This met our marks.", "The HSE06 gap, against AlScN, AlBN, AlYN and ZnMgO films: 12% off on 13 values (mark 10%); the changes are 39% off; 7 of 8 go the right way. This missed our marks.", "The dopant's share past which rock salt is lower than wurtzite, against where it first appears in films: 33% off on 4 values (mark 25%). This missed our marks. It's 49% against 35 to 40% in AlScN, 37% against 58% in ZnMgO, and 19% against 30% in AlCrN.", "Other dopants weren't checked, nor the effects of vacancies or strain.", "VASP's r²SCAN+rVV10 differs by 1% on 7 energies (of 339 meV per formula unit on average).", "In undoped crystals, on 33 energies (of 350 meV per formula unit on average), the differences from the RPA are 3% for r²SCAN+rVV10, 5% for r²SCAN, 9% for PBEsol, 6% for LDA and 4% for HSE06.", "A doped cell's stress-free phases are searched twice, the second time harder. So a lower form may remain.", "Another quasi-random arrangement of the dopants changed 36 energies between phases by 5% on average, and 27 meV per formula unit at most."], "energy_over_the_wurtzite_phase_meV_per_formula_unit": {"layered hexagonal (held flat)": {"r²SCAN+rVV10": 455.2, "r²SCAN": 456.1, "PBEsol": 420.5, "LDA": 432.7, "HSE06": 457.7, "methods_agree_on_the_sign": "yes"}}, "lowest_of_these": {"r²SCAN+rVV10": "wurtzite", "r²SCAN": "wurtzite", "PBEsol": "wurtzite", "LDA": "wurtzite", "HSE06": "wurtzite"}, "changes": {"from": "AlN with Zn on 16.7% of the cation sites and Hf on 16.7% of the cation sites, as a (0001) film at 0% biaxial strain", "the layered hexagonal (held flat) phase's energy over the wurtzite phase's, in meV per formula unit": {"r²SCAN+rVV10": 138.9, "r²SCAN": 134.4, "PBEsol": 136.8, "LDA": 143.3, "HSE06": 136.3, "methods_agree_on_the_sign": "yes"}, "the wurtzite phase's gap, in eV": {"r²SCAN+rVV10": -0.17, "r²SCAN": -0.18, "PBEsol": -0.17, "LDA": -0.16, "HSE06": -0.19, "methods_agree_on_the_sign": "yes"}, "the wurtzite phase's last filled and first empty levels, in eV": {"HSE06": [0.02, -0.16]}}, "phases": {"wurtzite": {"search": "PET-MAD relaxed 17 starts, of which 17 kept this phase, and r²SCAN+rVV10 refined 1.", "r²SCAN+rVV10": {"a_A": 3.149, "c_A": 5.144, "c_over_a": 1.633, "mean_u": 0.3787, "least_and_most_buckling_of_a_column_A": [0.42, 0.72], "volume_per_cation_site_A3": 22.09, "by_element": {"Al": {"coordination": 3.9, "bond_A": 1.882, "bader_charge_e": 2.5}, "Zn": {"coordination": 3.9, "bond_A": 2.017, "bader_charge_e": 1.09}, "Hf": {"coordination": 3.9, "bond_A": 2.027, "bader_charge_e": 2.31}, "N": {"coordination": 3.8, "bond_A": 1.919, "bader_charge_e": -2.23}}, "mean_stress_in_the_plane_GPa": -7.5}, "r²SCAN": {"a_A": 3.154, "c_A": 5.154}, "PBEsol": {"a_A": 3.154, "c_A": 5.15}, "LDA": {"a_A": 3.129, "c_A": 5.105}, "gap_eV": {"r²SCAN+rVV10": 2.22, "r²SCAN": 2.25, "PBEsol": 1.85, "LDA": 1.82, "HSE06": 3.01}}, "layered hexagonal (held flat)": {"r²SCAN+rVV10": {"a_A": 3.149, "c_A": 4.769, "c_over_a": 1.514, "mean_u": 0.5, "least_and_most_buckling_of_a_column_A": [0.0, 0.0], "volume_per_cation_site_A3": 20.48, "by_element": {"Al": {"coordination": 3.3, "bond_A": 1.798, "bader_charge_e": 2.51}, "Zn": {"coordination": 3.1, "bond_A": 1.893, "bader_charge_e": 1.09}, "Hf": {"coordination": 4.0, "bond_A": 2.005, "bader_charge_e": 2.32}, "N": {"coordination": 3.2, "bond_A": 1.836, "bader_charge_e": -2.25}}, "mean_stress_in_the_plane_GPa": -36.2}, "r²SCAN": {"a_A": 3.154, "c_A": 4.804}, "PBEsol": {"a_A": 3.154, "c_A": 4.75}, "LDA": {"a_A": 3.129, "c_A": 4.695}, "gap_eV": {"r²SCAN+rVV10": 1.68, "r²SCAN": 1.74, "PBEsol": 1.29, "LDA": 1.2, "HSE06": 2.46}, "last_filled_and_first_empty_levels'_shifts_from_the_wurtzite_phase_eV": {"HSE06": [0.43, -0.12]}}}, "r²SCAN+rVV10_structure_of_the_wurtzite_phase": {"cell_A": [[9.448, 0.0, 0.0], [0.0, 10.91, 0.0], [0.0, 0.0, 10.288]], "fractional_positions": {"Al": "0.9928 0.0092 0.9978; 0.1655 0.2421 0.9995; 0.0026 0.1622 0.2484; 0.9945 0.0068 0.5007; 0.1624 0.2465 0.5029; 0.9990 0.1684 0.7485; 0.1667 0.4097 0.7485; 0.9990 0.6750 0.2610; 0.1624 0.9294 0.2496; 0.9976 0.4982 0.5151; 0.9879 0.6671 0.7478; 0.1635 0.9331 0.7521; 0.3291 0.1654 0.2542; 0.5029 0.4043 0.2501; 0.5053 0.2432 0.5006; 0.3367 0.4922 0.0000; 0.5054 0.7543 0.9896; 0.5016 0.9277 0.2544; 0.5113 0.7576 0.5070; 0.4990 0.9170 0.7469; 0.8309 0.2402 0.9917; 0.6682 0.1577 0.2546; 0.6685 0.9984 0.4996; 0.8335 0.2447 0.5063; 0.6676 0.1611 0.7410; 0.8270 0.4117 0.7464; 0.6606 0.5000 0.9897; 0.8354 0.9247 0.2542; 0.6717 0.4991 0.5117; 0.8326 0.7558 0.5061; 0.6671 0.6683 0.7513; 0.8331 0.9205 0.7493", "Zn": "0.1676 0.4061 0.2554; 0.3403 0.9989 0.0034; 0.3394 0.0078 0.4994; 0.3327 0.1617 0.7416; 0.5026 0.4111 0.7475; 0.3397 0.6686 0.7579; 0.6674 0.9918 0.9990; 0.8226 0.7615 0.9996", "Hf": "0.9983 0.4943 0.9936; 0.1566 0.7628 0.9825; 0.1728 0.7622 0.5157; 0.5015 0.2413 0.9944; 0.3321 0.6687 0.2294; 0.3382 0.4926 0.5008; 0.8369 0.4086 0.2559; 0.6698 0.6704 0.2475", "N": "0.9970 0.0027 0.1859; 0.1634 0.2391 0.1838; 0.9962 0.1691 0.4344; 0.1528 0.4149 0.4498; 0.9968 0.0056 0.6840; 0.1534 0.2529 0.6835; 0.9984 0.1727 0.9356; 0.1775 0.4086 0.9361; 0.9986 0.5149 0.1930; 0.1509 0.7618 0.1901; 0.9979 0.6641 0.4482; 0.1505 0.9241 0.4315; 0.9970 0.4990 0.7005; 0.1524 0.7590 0.7148; 0.9878 0.6627 0.9283; 0.1555 0.9369 0.9333; 0.3329 0.0004 0.2047; 0.5039 0.2417 0.1984; 0.3320 0.1850 0.4353; 0.5216 0.4107 0.4335; 0.3316 0.9848 0.6880; 0.5112 0.2430 0.6793; 0.3231 0.1686 0.9386; 0.4989 0.4207 0.9454; 0.3446 0.4880 0.1889; 0.5045 0.7663 0.1787; 0.3470 0.6733 0.4335; 0.5137 0.9113 0.4346; 0.3219 0.4985 0.6920; 0.5097 0.7514 0.6862; 0.3374 0.6613 0.9716; 0.4991 0.9074 0.9270; 0.6692 0.9988 0.1995; 0.8331 0.2376 0.1813; 0.6726 0.1646 0.4383; 0.8354 0.4153 0.4542; 0.6681 0.9973 0.6832; 0.8334 0.2487 0.6880; 0.6772 0.1638 0.9231; 0.8191 0.4073 0.9367; 0.6625 0.4917 0.1809; 0.8440 0.7595 0.2022; 0.6716 0.6642 0.4467; 0.8358 0.9174 0.4410; 0.6770 0.5068 0.6900; 0.8310 0.7532 0.6883; 0.6594 0.6609 0.9382; 0.8458 0.9233 0.9288"}}, "run_times": ["one phase's search with PET-MAD, and its r²SCAN+rVV10 relaxations in our DFT code (96 atoms): 194 s on 4 vCPUs (AMD EPYC).", "one phase's search with PET-MAD, and its r²SCAN+rVV10 relaxations in our DFT code (96 atoms): 160 s on 8 vCPUs (AMD EPYC).", "one phase's r²SCAN+rVV10 relaxations in our DFT code as a clamped film, with starts and steps from PET-MAD (96 atoms): 387 s on 8 vCPUs (Intel Xeon).", "one route's r²SCAN+rVV10 relaxations and elastic bands in our DFT code, with starts and steps from PET-MAD (96 atoms): 784 s on 8 vCPUs (AMD EPYC 9755).", "r²SCAN+rVV10 single points in our DFT code, with a search for lower electronic states and Bader charges (96 atoms): 614 s on 8 vCPUs (AMD EPYC 9755).", "the phases, bands and saddle relaxed again in r²SCAN, in our DFT code, with steps from PET-MAD (96 atoms): 643 s on 8 vCPUs (AMD EPYC 9755).", "r²SCAN single points in our DFT code, with a search for lower electronic states (96 atoms): 306 s on 8 vCPUs (AMD EPYC 9755).", "the phases, bands and saddle relaxed again in PBEsol, in our DFT code, with steps from PET-MAD (96 atoms): 394 s on 8 vCPUs (AMD EPYC 9755).", "PBEsol single points in our DFT code, with a search for lower electronic states (96 atoms): 66 s on 8 vCPUs (AMD EPYC 9755).", "the phases, bands and saddle relaxed again in LDA, in our DFT code, with steps from PET-MAD (96 atoms): 621 s on 8 vCPUs (AMD EPYC 9755).", "LDA single points in our DFT code, with a search for lower electronic states (96 atoms): 55 s on 8 vCPUs (AMD EPYC 9755).", "HSE06 single points in our DFT code, with a search for lower electronic states (96 atoms): 29 s on one H100."]}